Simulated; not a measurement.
{"formula": "Sr2ZnSbP", "space_group": "P2_1/m", "property": "point defect", "of": {"defect": "Mn on Zn's site"}, "method": {"name": "r²SCAN+rVV10 supercell at one k-point, searched from several starting structures in PBEsol, corrected for its size, and set against HSE06's band edges", "program": "VASP 6.6.1, with our DFT code for the band edges and the permittivity, and pydefect 0.10.1 for the correction", "known_error": "Twenty-nine levels of Ti to Cu, nearly all in tetrahedral semiconductors, were 0.2 eV from measured ones on average, but both in gaps of over 3.5 eV were 0.8 too high; formation energies were 0.5 eV off for Schottky and Frenkel pairs, nearly all in halides, and a like calculation of neutral oxygen vacancies was 0.8 eV off."}, "notes": ["Charges from +3 to −1 were calculated, in a supercell of 50 atoms whose images lie 11.1 Å apart. There, at one mean-value k-point, away from Γ, VASP relaxed 30 defect structures with PBEsol, and then, with r²SCAN+rVV10, the best at each charge that the defect held. A relaxation stops, often at its first step in the second functional, once it is predicted to gain under 4 meV more in the first or 8 meV in the second, and that gain is counted. One that runs out of steps may have up to 50 meV left. The size correction (after Kumagai and Oba) uses a static permittivity of 12.8 to 18.1 by axis.", "Where Mn has a partly filled d or f shell, its levels are less sure, since r²SCAN misplaces such a shell.", "The remaining notes are on the crystal's structure and ground state.", "Without spin–orbit coupling, a narrow gap in r²SCAN+rVV10 of a compound of Sb, Te, Hg or Tl can be too wide as well as too narrow."], "caution": "Some of these results are doubtful; see the notes after them.", "structure": {"cell": {"a": 7.528, "b": 4.423, "c": 9.309, "beta": 106.76}, "sites": [["Sr", "2e", 0.1894, 0.25, 0.3951], ["Sr", "2e", 0.2263, 0.25, 0.9698], ["Zn", "2e", 0.5143, 0.25, 0.7379], ["Sb", "2e", 0.6901, 0.25, 0.3018], ["P", "2e", 0.8259, 0.25, 0.8234]], "relaxed_in": "r²SCAN+rVV10", "starting_structure": "a calculated one from the Alexandria database"}, "values": {"host_band_gap_eV": 0.99, "stable_charges": [0, -1], "transition_levels": [{"charges": "0/-1", "above_valence_band_eV": 0.96, "below_conduction_band_eV": 0.03}], "formation_energy_with_fermi_level_at_valence_band_top_eV": {"+2": 1.73, "+1": 1.1, "0": 0.74, "-1": 1.71}, "formation_energy_with_fermi_level_in_mid_gap_eV": 0.74, "growth_for_these_energies": {"favours_the_defect": "most", "chemical_potentials_from_elements_at_0_K_eV": {"Mn": -0.48, "Zn": -0.12}, "in_equilibrium_with": ["the phases into which the crystal would decompose, in its place", "solid Sr₂ZnP₂ from Alexandria", "solid Sr₂ZnSb₂ (structure by analogy)", "solid Sr₄Zn₅₁ from the Materials Project", "solid SrMn₂P₂ (structure by analogy)", "solid Sr₁₄MnSb₁₁ from the Materials Project"]}, "unpaired_electrons": {"0": 5, "-1": 4}}, "ground_state": {"method": "r²SCAN+rVV10", "program": "our DFT code", "energy_above_hull_meV_per_atom": 9, "magnetic_order": "none"}, "notes_on_the_results": {"notes": ["Aligned by the mean electrostatic potential, HSE06's valence-band top lies 0.22 eV below r²SCAN+rVV10's, and its conduction-band bottom 0.13 eV above r²SCAN+rVV10's, whose gap is 0.65 eV with the supercell's settings. These values leave out spin–orbit coupling, which narrows the ground state's gap by 0.03 eV. Unless it is said below, a deep level stays put while those edges move, so its depth changes by that edge's shift.", "No positive state was found to be stable in the gap (though the crossing (+1/0) lies only 0.36 eV inside the valence band).", "At a charge of 0, with five unpaired electrons and 96% of the atoms' spin on one Mn, it has 1 P at 2.28 Å and 2 Sb at 2.71 Å, where Zn had 1 P at 2.25 Å and 2 Sb at 2.66 Å. At a charge of −1, with four unpaired electrons and 96% of the atoms' spin on one Mn, it has 1 P at 2.28 Å and 2 Sb at 2.73 Å, where Zn had 1 P at 2.25 Å and 2 Sb at 2.66 Å.", "These energies put the crystal 9 meV per atom above its competing phases of other formulas, which is within the functional's error, so it is taken as level with them, which narrows the chemical potentials' range or fixes them.", "With the Fermi level at the valence-band top, the formation energy is 4.42 eV at a charge of +3. By these runs that charge is never stable, and in a larger cell the defect may not keep it.", "Elemental Mn is taken as antiferromagnetic, body-centred cubic δ-Mn. That came out below α-Mn, the real form at room temperature, in the collinear magnetic orders that we calculated.", "At a charge of +2 and +1, where it isn't stable, the last carriers may be the band's own, which only so small a cell holds near the defect. The level (0/−1) lies inside r²SCAN's own conduction band, and would leave the gap if it moved with that edge to HSE06's. The level (0/−1) lies so near the conduction-band bottom that the charge −1 may not be stable. Only the nearest neighbours are listed, so longer bonds may be left out."]}, "run_times": {"this_property": ["Our DFT code, r²SCAN single point, 2 runs (10 atoms): 16 s (36 k-points) and 20 s (140 k-points) on 4 vCPUs (AMD EPYC).", "Our DFT code, r²SCAN single point with band energies (10 atoms, 72 k-points, bands at 134 k-points): 14 s on 16 vCPUs (AMD EPYC).", "Our DFT code, r²SCAN single point with band energies, 2 runs (10 atoms, 72 k-points): 12 s (bands at 16 k-points) and 14 s (bands at 15 k-points) on 4 vCPUs (AMD EPYC).", "Our DFT code, HSE06 single point with band energies (10 atoms, 48 k-points, bands at 1 k-point): 1.7 min on 16 vCPUs (Intel Xeon).", "Our DFT code, r²SCAN single point with band energies (10 atoms, 72 k-points, bands at 4 k-points): 16 s on 4 vCPUs (Intel Xeon).", "Our DFT code, r²SCAN DFPT Γ-point phonons, permittivity and Born charges with their ground state (10 atoms, 72 k-points, 216-point k-mesh for the density and further k-points of its own for the field's response): 2.6 min on 16 vCPUs (Intel Xeon).", "pydefect, finite-size charge corrections, 31 runs: 1 to 3 s each on 4 vCPUs (AMD EPYC), summing to 67 s.", "Its runs, timed or not, include those on the perfect crystal, and any on an element, but not those behind its hull of competing phases."]}}